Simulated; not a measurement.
{"formula": "Y2NiRuZn", "space_group": "Imm2", "property": "orbital make-up of the electronic states", "method": {"name": "r²SCAN, with Löwdin's projections of the states", "program": "our DFT code", "known_error": "In our tests on 61 crystals, our DFT code and VASP agreed within 0.05 eV on a centre and 1 point on a share nine times in ten, but another choice of orbitals often changes a share by 10 to 60% of itself, and typically moves a centre by 0.1 eV, or by 0.3 for an early metal's d and 0.7 for a metal's p."}, "notes": ["Our DFT code projects the states on free atoms' orbitals, made orthogonal by Löwdin's method, and our own script averages over energy, so counts and shares are approximate.", "A shell's centre is the mean energy of the middle 80% of its filled states, over all its element's atoms, and its marks are the means around their 10% and 90% points. Its count includes its share of the bonds, so a formally empty shell has one too.", "In our tests against measurement (in arXiv:1505.05245 and arXiv:2007.11150), r²SCAN put the d states of Zn and Cd 1.6 to 3.2 eV too high.", "Energies are from the Fermi level, and states are counted down to −12 eV, or −17 for Y 4d and Zn 3d. A shell may have gaps between its marks, so its centre is a mean and needn't be a level. Weight in a distant band can pull a mark far out, and the centre too.", "Densities of states are of both spins, and are converged to about 5%, except beside narrow peaks and in dips. Those at the Fermi level are averaged over about 0.1 eV, so beside a steep edge they take in its tail.", "The rest of the states lies in shells that aren't named, such as most elements' outer s, or in no orbital, as between the atoms. Most metals' empty p shells aren't projected on, so their neighbours' counts and shares take in part of that weight.", "The d shell of Y is wide enough to take in part of the neighbours' states, so its weight in the filled states and at the Fermi level can be too high."], "values": {"filled_shells": {"Y 4d": {"electrons_per_atom": 2.1, "centre_eV": -2.21, "lower_mark_eV": -4.4, "upper_mark_eV": -0.5}, "Ni 3d": {"electrons_per_atom": 8.9, "centre_eV": -1.87, "lower_mark_eV": -2.7, "upper_mark_eV": -0.9}, "Ru 4d": {"electrons_per_atom": 7.7, "centre_eV": -1.96, "lower_mark_eV": -3.2, "upper_mark_eV": -0.7}, "Zn 3d": {"electrons_per_atom": 9.9, "centre_eV": -7.19, "lower_mark_eV": -7.3, "upper_mark_eV": -7.1}}, "states_at_the_fermi_level_per_eV_per_atom": 0.65, "mean_states_per_eV_per_atom_in_ranges_from_the_fermi_level": {"−1.5 to 0 eV": 0.92, "−0.3 to 0 eV": 0.54, "0 to 0.3 eV": 0.65, "0 to 1.5 eV": 0.73}, "shares_at_the_fermi_level_percent": {"Y 4d": 37, "Ru 4d": 23, "Ni 3d": 15, "the rest": 24}, "states_at_the_fermi_level_per_eV_per_atom_of_its_element": {"Y 4d": 0.59, "Ni 3d": 0.49, "Ru 4d": 0.75, "Zn 3d": 0.015}}, "structure": {"cell": {"a": 4.118, "b": 8.27, "c": 5.604}, "sites": [["Y", "4d", 0, 0.2938, 0], ["Ni", "2a", 0, 0, 0.2585], ["Ru", "2a", 0, 0, 0.7038], ["Zn", "2b", 0, 0.5, 0.494]], "relaxed_in": "r²SCAN", "starting_structure": "a calculated one from the Open Quantum Materials Database"}, "ground_state": {"method": "r²SCAN", "program": "our DFT code", "energy_above_hull_meV_per_atom": 0, "magnetic_order": "none"}, "notes_on_the_results": {"notes": ["Within 1.5 eV of the Fermi level the density of states, per eV and atom and averaged over about 0.1 eV, is highest (1.95) at the lower end of that range. Within 1.5 eV of the Fermi level it is lowest (0.46) at −0.25 eV."]}, "run_times": {"this_property": ["Our DFT code, r²SCAN single point with density of states (5 atoms, 11×11×11 k-mesh, 20×20×20 k-mesh for the density of states): 64 s on 16 vCPUs (AMD EPYC)."]}}